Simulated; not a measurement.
{"formula": "MgPd6Ag2", "space_group": "P4_2/mnm", "property": "orbital make-up of the electronic states", "method": {"name": "r²SCAN, with Löwdin's projections of the states", "program": "our DFT code", "known_error": "In our tests on 61 crystals, our DFT code and VASP agreed within 0.05 eV on a centre and 1 point on a share nine times in ten, but another choice of orbitals often changes a share by 10 to 60% of itself, and typically moves a centre by 0.1 eV, or by 0.3 for an early metal's d and 0.7 for a metal's p."}, "notes": ["Our DFT code projects the states on free atoms' orbitals, made orthogonal by Löwdin's method, and our own script averages over energy, so counts and shares are approximate.", "A shell's centre is the mean energy of the middle 80% of its filled states, over all its element's atoms, and its marks are the means around their 10% and 90% points. Its count includes its share of the bonds, so a formally empty shell has one too.", "Energies are from the Fermi level, and states are counted down to −12 eV. A shell may have gaps between its marks, so its centre is a mean and needn't be a level. Weight in a distant band can pull a mark far out, and the centre too.", "Densities of states are of both spins, and are converged to about 5%, except beside narrow peaks and in dips. Those at the Fermi level are averaged over about 0.1 eV, so beside a steep edge they take in its tail.", "The rest of the states lies in shells that aren't named, such as most elements' outer s, or in no orbital, as between the atoms. Most metals' empty p shells aren't projected on, so their neighbours' counts and shares take in part of that weight."], "structure": {"cell": {"a": 8.378, "c": 3.975}, "sites": [["Mg", "2a", 0, 0, 0], ["Pd", "4f", 0.3375, 0.3375, 0], ["Pd", "8i", 0.0029, 0.3334, 0], ["Ag", "4g", 0.3288, 0.6712, 0]], "relaxed_in": "r²SCAN", "starting_structure": "a calculated one from the Alexandria database"}, "values": {"filled_shells": {"Pd 4d": {"electrons_per_atom": 9.4, "centre_eV": -2.24, "lower_mark_eV": -4.4, "upper_mark_eV": -0.6}, "Ag 4d": {"electrons_per_atom": 9.8, "centre_eV": -4.45, "lower_mark_eV": -5.3, "upper_mark_eV": -2.1}}, "states_at_the_fermi_level_per_eV_per_atom": 0.68, "mean_states_per_eV_per_atom_in_ranges_from_the_fermi_level": {"−1.5 to 0 eV": 1.54, "−0.3 to 0 eV": 0.79, "0 to 0.3 eV": 0.44, "0 to 1.5 eV": 0.31}, "shares_at_the_fermi_level_percent": {"Pd 4d": 80, "Ag 4d": 3, "the rest": 17}, "states_at_the_fermi_level_per_eV_per_atom_of_its_element": {"Pd 4d": 0.82, "Ag 4d": 0.1}}, "ground_state": {"method": "r²SCAN", "program": "our DFT code", "energy_above_hull_meV_per_atom": 26, "magnetic_order": "none"}, "notes_on_the_results": {"notes": ["Within 1.5 eV of the Fermi level the density of states, per eV and atom and averaged over about 0.1 eV, is highest (2.09) at −0.95 eV. Within 1.5 eV of the Fermi level it is lowest (0.23) at +0.35 eV."]}, "run_times": {"this_property": ["Our DFT code, r²SCAN single point with density of states (18 atoms, 225 k-points, 1,088-point k-mesh for the density of states): 94 s on 16 vCPUs (Intel Xeon)."]}}